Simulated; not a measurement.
{"formula": "SrAu4In6", "space_group": "I-42m", "property": "plasma frequency and Fermi velocity", "method": {"name": "r²SCAN", "program": "The DFT code and BoltzTraP2 26.3.1", "known_error": "In our tests on 28 metals, its plasma frequencies missed the measured ones by 13% in the median and were mostly too high, most of all in the magnets Fe and FeSn, at 1.7 and 2.6 times the measured."}, "notes": ["BoltzTraP2 interpolated the bands from 3349 irreducible k-points. The sums over the Fermi surface are at 300 K, without spin–orbit coupling. The plasma frequency is Drude's, unscreened. All electrons are taken to have one mean free path λ, which isn't calculated. Correlations that make electrons heavier are left out."], "values": {"plasma_frequency_eV": 4.26, "rms_fermi_velocity_1e5_m_per_s": 6.75, "resistivity_times_mean_free_path_1e-16_ohm_m2": 20.3, "lowest_plasma_frequency_eV": 3.51, "highest_plasma_frequency_eV": 4.58, "resistivity_times_mean_free_path_along_best_axis_1e-16_ohm_m2": 18.1, "resistivity_times_mean_free_path_along_worst_axis_1e-16_ohm_m2": 26.5}, "structure": {"cell": {"a": 7.386, "c": 10.211}, "sites": [["Sr", "2a", 0, 0, 0], ["Au", "8i", 0.2109, 0.2109, 0.4057], ["In", "4c", 0, 0.5, 0], ["In", "8i", 0.1593, 0.1593, 0.6788]], "relaxed_in": "r²SCAN", "starting_structure": "a calculated one from the Alexandria database"}, "ground_state": {"method": "r²SCAN", "program": "dft", "energy_above_hull_meV_per_atom": 115, "magnetic_order": "none"}, "notes_on_the_results": {"notes": ["The plasma frequency is 4.58 eV in the ab plane and 3.51 along c, with a root mean square of 4.26. On their own k-mesh, these sums have 0.39 states per eV and atom at the Fermi level.", "The resistivity times λ is 18.1 × 10⁻¹⁶ Ω m² in the ab plane and 26.5 along c, with a harmonic mean of 20.3."]}, "run_times": {"this_property": ["r²SCAN single point with band energies (11 atoms, 192 k-points, bands at 40 k-points): 44 s on 4 vCPUs (Intel Xeon).", "r²SCAN single point with band energies, 12 runs (11 atoms, 192 k-points): from 28 s (bands at 180 k-points) to 2.6 min (bands at 1,116 k-points) on 16 vCPUs, summing to 16 min.", "BoltzTraP2, band interpolation and Boltzmann transport, 5 runs (11 atoms, 5 bands): from 5 s (40 irreducible k-points) to 16 s (1,183 irreducible k-points) on 4 vCPUs (AMD EPYC), summing to 41 s.", "BoltzTraP2, band interpolation and Boltzmann transport (11 atoms, 5 bands, 3,349 irreducible k-points): 49 s on 32 vCPUs (AMD EPYC).", "Together these used 4.7 vCPU-hours."]}}